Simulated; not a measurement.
{"formula": "K3PaNb2O9", "space_group": "P-3m1", "property": "band gap", "method": {"name": "HSE06, without phonons or spin–orbit coupling, but for the values that name the coupling", "program": "dft", "known_error": "In our three tests on gaps that end in an empty f level, HSE06 without spin–orbit coupling lay 0 to 1.1 eV above the measured optical gap."}, "notes": ["HSE06's band edges were sought on its k-mesh, at points where the ground state's bands lie at or near their edges, and where its own levels pointed to a narrower gap. So a place that symmetry doesn't fix is usually taken from those bands, and is only rough.", "The change that spin–orbit coupling makes to the gap is from HSE06 made self-consistent with it.", "Coordinates of k are in the reciprocal axes of the conventional cell.", "The remaining notes are on the crystal's structure and ground state.", "Few compounds of Pa have been made, so a missing competing phase is likelier than usual."], "structure": {"cell": {"a": 5.813, "c": 7.146}, "sites": [["K", "1a", 0, 0, 0], ["K", "2d", "1/3", "2/3", 0.3293], ["Pa", "1b", 0, 0, 0.5], ["Nb", "2d", "1/3", "2/3", 0.8439], ["O", "3e", 0.5, 0, 0], ["O", "6i", 0.1743, 0.8257, 0.6789]], "relaxed_in": "r²SCAN", "starting_structure": "a calculated one from the Alexandria database"}, "values": {"band_gap_eV": 3.66, "gap_type": "indirect", "valence_top_at": "A", "conduction_bottom_at": "Γ", "least_direct_gap_eV": 3.84, "least_direct_gap_at": "near k = (0.02, 0.09, 0.24)", "band_gap_with_spin_orbit_eV": 3.61, "least_direct_gap_with_spin_orbit_eV": 3.69}, "ground_state": {"method": "r²SCAN", "program": "dft", "energy_above_hull_meV_per_atom": 18, "band_gap_eV": 2.75, "band_gap_with_spin_orbit_eV": 2.7, "magnetic_order": "none"}, "run_times": {"this_property": ["HSE06 single point with band energies, 2 runs (15 atoms): 28 s (18 k-points, bands at 1 k-point) and 1.8 min (4×4×4 k-mesh, bands at 2 k-points) on 16 vCPUs (Intel Xeon).", "HSE06+SOC single point with band energies (15 atoms, 18 k-points, bands at 1 k-point): 1.9 min on 16 vCPUs (Intel Xeon).", "Together these used 66 vCPU-minutes."]}}